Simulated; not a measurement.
{"material": "amorphous Si₅₈Nb₃₀Zr₇Ti₅ oxide", "nominal_atomic_percent": {"Nb": 9.52, "O": 68.25, "Si": 18.41, "Ti": 1.59, "Zr": 2.22}, "how_its_cells_were_made": "The learned potential PET-MAD-S 1.6 cooled 6 melts of about 101 atoms (starting temperature 3600 to 4400 K) at 80 to 96 K/ps, with its pressure corrected to DFT's, to 45% of their starting temperature, and then to 300 K in a few ps. VASP, in r²SCAN+rVV10 without spin, then relaxed each glass's atoms and volume at 0 K. Springs kept the hot anions from pairing. So fast a quench leaves more disorder than a real glass has, and the composition may really crystallise or unmix.", "cells": 6, "density": {"method": "The volume that VASP's r²SCAN+rVV10 gave after the learned potential's quench.", "known_error": "It was 4% from the measured density (root mean square) in 45 oxide glasses and dense films.", "g_per_cm3": 3.21}, "thermal_conductivity": {"method": "Calculated by the harmonic theory of Allen and Feldman, in r²SCAN+rVV10 without spin, by our plane-wave PAW DFT code. That relaxed each cell's atoms again at its volume, to 0.003 eV/Å, and found its force constants by perturbation theory, at 500 eV and Γ. They were interpolated to 4×4×4 wavevectors, with the long-ranged forces of the Born charges. A mode's diffusivity sums its couplings to the others by the heat flux, and we gave that sum's delta function a Gaussian's standard deviation of 1.3 to 1.4 meV, which is four spacings of the lower half of the modes. The modes have Bose–Einstein statistics, and the structure is frozen at every temperature. Anharmonicity, the long free paths of sound waves, any electrons' heat and a film's interfaces are left out.", "known_error": "It usually reads low, and it failed its check on films. For about 55 bulk oxide glasses at room temperature, it gave a median 0.8 of the measured value, and 0.65 to 1.1 for eight in ten. About a quarter of those were measured as diffusivities, which we multiplied by our own heat capacities. For 19 oxide and nitride films the median was 0.8 too, but that range was 0.5 to 1.6, and it predicted the changes between one laboratory's films no better than assuming none. In–Zn and In–Ga–Zn oxides read 0.45 to 0.75, and no oxide of Hf or Zr could be checked. Other temperatures are nearly unchecked, and the cold values can be much lower still, as Si₃N₄'s was at 100 K.", "numerical_tests": "In tests on three to fourteen oxide cells each, other k-points, a higher cutoff or HSE06 moved the value at 300 K by under 2%. Twice the atoms moved Al₂O₃'s by 2%, and SiO₂'s by −1 ± 8%. VASP's force constants, with our own sum, agreed within 3% in two cells.", "cautions": ["Some of these results are doubtful; see the notes after them."], "at_300_k_w_per_m_k": 0.757, "its_standard_error_over_the_cells": 0.01, "by_cell_at_300_k_w_per_m_k": {"1": 0.79, "2": 0.709, "3": 0.798, "4": 0.724, "5": 0.758, "6": 0.762}, "thermal_diffusivity_at_300_k_mm2_per_s": 0.402, "by_temperature_w_per_m_k": {"100 K": 0.401, "150 K": 0.541, "200 K": 0.636, "250 K": 0.705, "300 K": 0.757, "400 K": 0.829, "500 K": 0.874, "600 K": 0.903}, "notes_on_the_results": {"cautions": ["In cells 1 and 6, some interpolated modes away from Γ are imaginary, and are left out."]}}, "minimum_thermal_conductivity": {"method": "Cahill and Pohl's formula, for comparison, with the speeds of sound from Voigt's averages of VASP's r²SCAN+rVV10 elastic constants. For those a learned potential proposed how the ions follow a strain.", "known_error": "For about 75 oxides and nitrides, the value at 300 K was a median 1.0 times the measured one, and 0.7 to 1.6 for eight in ten. Such cells' Young's moduli average about a fifth under the measured ones, so the speeds are probably a tenth low.", "longitudinal_and_transverse_speeds_km_per_s": [4.97, 2.91], "at_300_k_w_per_m_k": 0.92, "at_high_temperature_w_per_m_k": 1.0}, "thermodynamics": {"method": "Our harmonic sums over the same r²SCAN+rVV10 modes of our DFT code, at constant volume.", "known_error": "They weren't checked against measurements. They leave out anharmonicity, expansion, the glass transition and the configurational entropy.", "heat_capacity_j_per_g_k": {"100 K": 0.227, "150 K": 0.348, "200 K": 0.446, "250 K": 0.524, "300 K": 0.588, "400 K": 0.68, "500 K": 0.74, "600 K": 0.78}, "vibrational_entropy_at_300_k_j_per_k_and_mole_of_atoms": 16.4, "zero_point_energy_mev_per_atom": 90.1}, "vibrations": {"method": "Our sums over the same harmonic r²SCAN+rVV10 modes and Allen–Feldman diffusivities of our DFT code, with the cells pooled. A participation ratio is 1 where all atoms share a mode's energy equally.", "known_error": "They weren't checked against measurements. In four cells of various glasses, VASP's wavenumbers agreed within about 5 cm⁻¹ (root mean square). So small a cell describes the lowest band poorly, and overstates a localised mode's participation ratio.", "columns": ["per cent of the modes", "their mean diffusivity in mm²/s", "per cent of the conductivity at 300 K", "their mean participation ratio at Γ", "per cent of the infrared intensity at Γ, by the Born charges of every cell"], "by_wavenumber_per_cm": {"0 to 100": [7.4, 0.773, 21.4, 0.37, 0.2], "100 to 200": [13.9, 0.555, 28.1, 0.44, 1.4], "200 to 300": [14.9, 0.414, 20.9, 0.43, 4.9], "300 to 400": [13.6, 0.302, 12.5, 0.42, 8.4], "400 to 500": [10.9, 0.241, 7.0, 0.36, 9.2], "500 to 600": [7.2, 0.195, 3.1, 0.27, 8.3], "600 to 700": [5.7, 0.199, 2.1, 0.22, 9.9], "700 to 800": [5.5, 0.23, 1.8, 0.22, 11.1], "800 to 900": [5.0, 0.171, 1.0, 0.17, 10.0], "900 to 1000": [5.7, 0.187, 0.9, 0.15, 16.1], "1000 to 1100": [5.9, 0.244, 0.9, 0.18, 14.2], "1100 to 1200": [3.8, 0.22, 0.4, 0.11, 5.4], "1200 to 1300": [0.5, 0.045, 0.0, 0.03, 0.8]}}, "dielectric_response": {"method": "Perturbation theory in r²SCAN+rVV10 by our DFT code, on a shifted 2×2×2 mesh, with the ions' part from the harmonic modes at Γ. One soft mode can dominate that part in a cell, so these are medians over every cell.", "known_error": "These weren't themselves checked against measurements. In 356 oxide cells both constants were a median 2% above those of a method in VASP, whose static constant erred by about 25% against measured oxides. That one was 1.6 to 1.8 times too high for five of nine films with much La or Zr, and only 0.4 to 0.6 of the four highest measured constants, those of Nb₂O₅, SrTa₂O₆, LaLuO₃ and a bismuth borate.", "electronic_dielectric_constant": 3.07, "static_dielectric_constant": 8.25, "mean_born_charges_e": {"Nb": 5.08, "O": -1.96, "Si": 3.62, "Ti": 4.59, "Zr": 4.79}}, "run_times": ["r²SCAN+rVV10 relaxation, perturbation theory with a field and Allen–Feldman sums in our DFT code, 6 runs (97 to 104 atoms): 472 to 540 s each on 16 vCPUs (AMD EPYC)."]}